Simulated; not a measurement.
{"formula": "C6H6OS4", "space_group": "Cc", "property": "band gap", "method": {"name": "HSE06, without phonons or spin–orbit coupling, but for the values that name the coupling", "program": "dft", "known_error": ""}, "notes": ["Coordinates of k are in the reciprocal axes of the conventional cell."], "structure": {"cell": {"a": 16.194, "b": 4.308, "c": 12.944, "beta": 108.88}, "sites": [["C", "4a", 0, 0.0837, 0], ["C", "4a", 0.1338, 0.2099, 0.6383], ["C", "4a", 0.1568, 0.1637, 0.5476], ["C", "4a", 0.295, 0.1943, 0.8084], ["C", "4a", 0.3366, 0.0897, 0.6368], ["C", "4a", 0.3615, 0.2351, 0.7496], ["H", "4a", 0.2779, 0.0488, 0.3126], ["H", "4a", 0.3143, 0.1494, 0.1369], ["H", "4a", 0.3212, 0.2815, 0.8919], ["H", "4a", 0.3779, 0.4804, 0.7468], ["H", "4a", 0.3919, 0.0889, 0.6061], ["H", "4a", 0.4212, 0.1187, 0.8001], ["O", "4a", 0.4308, 0.2888, 0.4557], ["S", "4a", 0.0326, 0.0634, 0.6354], ["S", "4a", 0.0827, 0.0345, 0.9396], ["S", "4a", 0.1934, 0.4122, 0.7555], ["S", "4a", 0.253, 0.2881, 0.5276]], "relaxed_in": "r²SCAN+rVV10", "starting_structure": "a measured one from the Crystallography Open Database"}, "values": {"band_gap_eV": 3.67, "gap_type": "indirect", "valence_top_at": "zone-boundary point k = (0.5, 0.5, 0)", "conduction_bottom_at": "zone-boundary point k = (1, 0, 0)", "least_direct_gap_eV": 3.85, "least_direct_gap_at": "zone-boundary point k = (0.5, 0.5, 0)", "band_gap_with_spin_orbit_eV": 3.67}, "ground_state": {"method": "r²SCAN+rVV10", "program": "dft", "energy_above_hull_meV_per_atom": 189, "band_gap_eV": 2.87, "magnetic_order": "none"}, "notes_on_the_results": {"notes": ["Spin–orbit coupling doesn't change the gap in r²SCAN on this structure, and so is taken not to change HSE06's.", "The remaining notes are on the crystal's structure and ground state.", "Its volume ends 6% smaller than in the measured structure from which it began. The calculation leaves out thermal and zero-point expansion."]}, "run_times": {"this_property": ["HSE06 single point with band energies (34 atoms, 36 k-points, bands at 4 k-points): 49 s on 16 vCPUs (Intel Xeon).", "r²SCAN single point, 2 runs (34 atoms): 11 s (36 k-points) and 16 s (120 k-points) on 16 vCPUs (AMD EPYC).", "r²SCAN single point with band energies, 2 runs (34 atoms, 36 k-points): 15 s (bands at 50 k-points) and 26 s (bands at 28 k-points) on 16 vCPUs.", "r²SCAN+SOC single point with band energies (34 atoms, 36 k-points, with a search for the band edges over many further k-points): 79 s on 16 vCPUs (AMD EPYC).", "Together these used 52 vCPU-minutes.", "Of these, the runs added for a study of the band edges with spin–orbit coupling (methods run: r²SCAN, r²SCAN+SOC) used 39 vCPU-minutes.", "A calculation may also rest on runs that weren't added for it."]}}